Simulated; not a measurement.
{"film": "amorphous In–Ga oxide (In:Ga = 1:5)", "defect": "one H in an oxygen vacancy", "series": "Single H atoms in oxygen vacancies in amorphous In–Ga oxide (In:Ga = 1:5), from site to site", "method": "Plane-wave PAW DFT in our DFT code, at the one k-point (¼, ¼, ¼) and at the film's own fixed lattice. r²SCAN found the structures, with the middle of a smooth cutoff at 330 eV in the searches and then at 540 eV. HSE06, DD-PBE0 and HISS are single points at those structures, at 510 eV. DD-PBE0 has 1/ε∞ = 0.298 of exact exchange, by the film's calculated ε∞, and HISS is a double range-separated hybrid. An even number of electrons was relaxed without spin, and then tested for a lower magnetic state in r²SCAN, but in the hybrids only at saddles with a narrow gap. \"HSE06, relaxed\" is no single point, but has each structure converged again in HSE06. At each charge DFT relaxed starting structures about the site, and for a full shell that stayed there a learned potential proposed more. The lowest form at the site was taken, which needn't be the lowest in the cell. Where hops were searched, it then settled, step by step, into any lower minimum that it reaches with its electrons kept, either over less than 0.2 eV or, if that minimum is no hop away, by a way no higher than its lowest hop. Values are for the settled form unless they say otherwise. Only forms with the H on metal were searched, and a hydroxyl beside trapped electrons may lie lower. Further electrons count as the defect's if a metal within 4.2 Å of the H has a good share of them, so their trap may be a new bond beside it. Some starts at −1 moved metals or an O by 1 to 3 Å to make room for one, and how fast such a form arises is unknown. The learned potential followed up only the first round of those starts, and only where that gave a new or lower form. A formation energy has the Fermi level at the conduction edge, counts O from ½O₂ and H from ½H₂ at rest, and has Kumagai and Oba's correction for a charge's images. A level (q/q′) is the Fermi level at which those charges tie. Levels are counted from the same method's conduction edge in the perfect cell, with its atoms at rest, so a negative one is in the gap and a positive one in the band. That edge is at Γ, from a 2×2×2 mesh. Electrons that spread over more than a quarter of the atoms are the band's, and give no value. Atoms' shares and charges, lengths and harmonic wavenumbers are r²SCAN's. A free energy adds the ideal gas and three modes for each atom that comes or goes, and no other change in the film's vibrations or edges. To see whether the glass itself had relaxed, each full shell's form was undone, with any missing O put back in the best of up to 25 holes. A form one hop away wasn't, and may include such a gain. It's the end of one of the lowest few hops, and others may end lower. In, Ga and Zn count as bonded to O within 2.65, 2.35 and 2.5 Å, and to H within 2.45, 2.2 and 2.25. A bond to O is broken or made if it passes that by 0.15 Å on both sides. Coordinates are in Å from the O, the vacant site, the H or the middle of two H.", "film's_making": "The film is modelled by 8 cubic, periodic and stoichiometric cells of 180 atoms, with no surface and no hydrogen of their own. A learned potential cooled each from a melt, at 10 K/ps from 1,900 to 700 K, at no pressure. r²SCAN relaxed the cells to zero pressure, though a cube keeps a shear stress of about 1 GPa, and aged them: it put a vacancy (neutral, and +2) or a proton at each O, or a hydride beside each metal atom, relaxed, undid that and relaxed again, and kept any form that was over 0.04 eV lower with no O–O or metal–metal bond. A wider search can still find lower ones. A sputtered or ALD film isn't made so, and its structure may differ.", "known_errors": "At 34 sites r²SCAN's search was repeated with twice the effort and another seed. Of their 60 forms, 49 kept their energy within 0.05 eV. Seven came out lower, by up to 0.4 eV (about 30% of r²SCAN's gap), and four higher, by up to 0.75. Forms in five compositions were relaxed again in cells eight times as large, in r²SCAN at the lower cutoff and with no new search. Some bare vacancies then gave their electrons to the band, and fell by 0.4 to 1.5 eV (30% of r²SCAN's gap or more), so the small cell can hold forms that a film wouldn't. They were all three neutral ones whose filled level lay within 0.3 eV of the conduction edge, three of 13 from there to 0.7, and seven of nine at +1 within 0.6, but none of 13 deeper forms. With electrons kept at the defect, 39 levels moved by 0.05 eV (root mean square; 4% of that gap), and 81 formation energies by 0.06, but 20 others, in which more than five atoms move over 0.5 Å, by 0.18 (15%). At the same structures, 16 r²SCAN levels differed in VASP by 0.04 eV, and 40 formation energies by 0.07 (root mean squares; 3 and 5% of the gap). From each method's conduction edge, 29 levels lay on average 0.57 eV higher in r²SCAN than in the RPA with G₀W₀'s edge, and 0.40 higher in HSE06 (19 and 14% of G₀W₀'s gap). DD-PBE0's and HISS's differed from the RPA's by 2 and 5% of it (root mean squares), though their gaps are 17% wider. Those tests were made before starts that rearrange the film were added at −1. With about twice the starts, that form's energy then stayed within 0.05 eV at 11 of 16 sites, fell at two, by up to 0.7 eV (about half of r²SCAN's gap), and rose at three, by up to 0.5. In cells eight times as large, 20 forms with two electrons trapped beside one H were relaxed again too. Five of the nine whose filled level lay over r²SCAN's conduction edge or within 0.3 eV of it gave them to the band, but none of 11 deeper ones. With their electrons kept, their levels moved by 0.05 eV (root mean square; 3% of r²SCAN's gap). ", "lab_check": "We found no measured thermodynamic level or formation energy of this defect in an amorphous film, so those and their trends with composition are unchecked. In crystalline ZnO, r²SCAN makes H on an O site a shallow donor, as is observed. Five of hydrogen's harmonic wavenumbers in crystalline ZnO and In₂O₃ were 5.3% from measured ones in r²SCAN (root mean square, with the stretches' anharmonicity taken out), which just misses our bar of 5%. This defect's two were 8% low and 5% high. HSE06's gap of amorphous InGaZnO₄ is 21% under measured ones, and DD-PBE0's and HISS's are 8 to 9% over.", "cell": {"atoms": "In12 Ga60 O108", "side_Å": 13.13, "film's_density_g/cm³": 5.5}, "site": "cell 6, site 101 (InGa2), an O that was chosen at random, apart from its cell's others", "that_O_in_the_perfect_film": {"its_metals_(and_how_many_O_each_has)": "Ga at 1.85 Å (4 O), Ga at 1.86 Å (4 O), In at 2.18 Å (6 O)", "Bader_charge_e": -1.3, "electron's_potential_energy_over_the_mean_at_O_eV": 0.35, "atoms_within_3.5_Å_xyz": "O 0.00 0.00 0.00; Ga 0.57 0.54 1.68; Ga 0.21 -1.79 -0.46; In 0.57 0.68 -1.99; O 1.68 -1.43 -1.50; O -2.58 1.35 0.41; O 2.19 1.54 1.26; O 0.50 -2.74 1.06; O 0.89 2.69 -1.12; O -1.35 -2.57 -0.96; O -0.42 1.69 2.62; O -1.15 1.85 -2.33; O 1.13 -0.75 2.90; Ga -2.62 1.25 -1.46"}, "cell's_gap_eV": {"r²SCAN": 1.68, "HSE06": 2.79, "DD-PBE0": 3.98, "HISS": 3.78, "HSE06, relaxed": 2.84}, "calculated_static_permittivity_in_the_correction": 11.8, "charges": [{"charge": "+1", "starting_structures": "25", "hydrogen_is": "H on metal", "hydrogen": [{"nearest_O_Å": 2.586, "its_metals": "Ga at 1.67 Å (3 O), Ga at 1.76 Å (3 O)", "Bader_charge_e": -0.45}], "from_the_chosen_site_Å": 0.6, "film's_change": {"furthest_move": "O by 0.65 Å", "move_over_0.5_Å": "1 O"}, "atoms_within_3.5_Å_xyz": "H 0.00 0.00 0.00; Ga 0.78 0.63 1.33; Ga 0.33 -1.52 -0.82; O 1.74 -0.81 -1.73; O -2.32 1.39 -0.16; O 0.73 -2.64 0.53; O -0.25 1.77 2.20; O 1.34 -0.73 2.43; O 2.36 1.57 0.75; O -1.12 -2.32 -1.49; In 0.79 0.84 -2.86; O -1.66 -1.54 2.25; O 1.05 2.68 -1.64; Ga -2.44 1.32 -2.03; Ga -0.72 -3.00 1.62", "H's_wavenumbers_cm⁻¹": [1596, 1024, 697], "formation_energy_eV": {"r²SCAN": 3.62, "HSE06": 3.7, "DD-PBE0": 4.23, "HISS": 4.28, "HSE06, relaxed": 3.73}, "of_which_the_images'_correction_in_r²SCAN_eV": 0.12, "a_lower_form_one_hop_away": {"hop": "from H on metal to a hydroxyl", "barrier_in_r²SCAN_eV": 0.87, "formation_energy_eV": {"r²SCAN": 3.06, "HSE06": 3.11, "DD-PBE0": 3.68, "HISS": 3.83, "HSE06, relaxed": 3.13}}, "to_add_for_a_free_energy_eV": {"for its O, against 0.2 bar of O₂": {"100 °C": -0.4}, "for its H, against 0.05 bar of H₂": {"100 °C": 0.32, "250 °C": 0.44}, "note": "Those two gases can't be in equilibrium together. In H₂, water sets a far lower potential for O, which wasn't calculated."}}, {"charge": "0", "starting_structures": "11, of which 7 gave electrons to the conduction band and 1 trapped their charge elsewhere in the film", "hydrogen_is": "a hydroxyl", "hydrogen": [{"nearest_O_Å": 0.982, "next_O_Å": 2.43, "between_those_O_Å": 2.96, "nearest_O's_metals": "Ga at 1.92 Å (3 O), In at 2.13 Å (6 O)", "Bader_charge_e": 0.52}], "trapped_electrons": "weren't traced to particular atoms", "from_the_chosen_site_Å": 0.5, "film's_change": {"furthest_move": "O by 2.40 Å", "move_over_0.5_Å": "2 O and 2 In", "bonds_broken": "1 In–O and 1 Ga–O", "bonds_made": "2 In–O"}, "trapped_electrons'_Kohn–Sham_level_eV": {"r²SCAN": -0.38, "HSE06": -0.93, "DD-PBE0": -1.98, "HISS": -1.55, "HSE06, relaxed": -0.97}, "formation_energy_eV": {"r²SCAN": 5.16, "HSE06": 4.99, "DD-PBE0": 5.05, "HISS": 5.32, "HSE06, relaxed": 4.98}}, {"charge": "−1", "starting_structures": "100, of which 40 gave electrons to the conduction band, 5 went to another place or bonding and 2 trapped their charge elsewhere in the film", "hydrogen_is": "H on metal", "hydrogen": [{"nearest_O_Å": 2.563, "its_metals": "Ga at 1.55 Å (3 O)", "Bader_charge_e": -0.4}], "trapped_electrons": {"of_the_highest_filled_level": "Ga with 3 O has 18% (and gains 0.62 e), Ga with 3 O has 18% (and gains 0.60 e)", "closest_of_those_metals": "Ga–Ga at 2.54 Å, against 3.28 in the perfect film"}, "from_the_chosen_site_Å": 0.41, "film's_change": {"furthest_move": "O by 2.49 Å", "move_over_0.5_Å": "2 O and 3 Ga", "bonds_broken": "2 Ga–O", "bonds_made": "2 Ga–O"}, "atoms_within_3.5_Å_xyz": "H 0.00 0.00 0.00; Ga 0.60 0.35 1.39; In 0.58 0.43 -2.40; O 1.46 -1.38 -1.60; O -2.52 1.10 0.02; O 2.25 1.34 0.95; Ga 0.04 -2.59 -1.13; O -0.26 1.43 2.53; O 0.46 -2.82 0.66; O 0.90 2.47 -1.40; O 1.18 -0.96 2.57; O -1.10 1.63 -2.64; Ga -2.63 1.01 -1.86; Ga -2.45 -2.06 -1.11; Ga 1.85 2.94 0.06", "H's_wavenumbers_cm⁻¹": [1890, 681, 627], "trapped_electrons'_Kohn–Sham_level_eV": {"r²SCAN": -1.34, "HSE06": -2.1, "DD-PBE0": -3.19, "HISS": -2.82, "HSE06, relaxed": -2.1}, "formation_energy_eV": {"r²SCAN": 4.62, "HSE06": 4.31, "DD-PBE0": 3.91, "HISS": 4.37, "HSE06, relaxed": 4.28}, "of_which_the_images'_correction_in_r²SCAN_eV": 0.07, "to_add_for_a_free_energy_eV": {"for its O, against 0.2 bar of O₂": {"100 °C": -0.4}, "for its H, against 0.05 bar of H₂": {"100 °C": 0.31}, "note": "Those two gases can't be in equilibrium together. In H₂, water sets a far lower potential for O, which wasn't calculated."}}], "level_(+1/−1)_from_the_conduction_edge_eV": {"r²SCAN": 0.5, "HSE06": 0.3, "DD-PBE0": -0.16, "HISS": 0.05, "HSE06, relaxed": 0.27}, "that_level_with_the_lower_forms_one_hop_away_eV": {"r²SCAN": 0.78, "HSE06": 0.6, "DD-PBE0": 0.11, "HISS": 0.27, "HSE06, relaxed": 0.57}, "stable_charge_at_the_conduction_edge,_before_any_hop": {"r²SCAN": "+1", "HSE06": "+1", "DD-PBE0": "−1", "HISS": "+1", "HSE06, relaxed": "+1"}, "those_methods_agree_on_it": false, "formation_energy_of_this_site's_vacancy_with_no_H,_before_any_settling_elsewhere,_by_charge_eV": {"+2": {"r²SCAN": 5.04, "HSE06": 5.39, "DD-PBE0": 6.46, "HISS": 6.52, "HSE06, relaxed": 5.45}, "0": {"r²SCAN": 3.82, "HSE06": 3.62, "DD-PBE0": 3.69, "HISS": 3.91, "HSE06, relaxed": 3.62}}, "energy_of_filling_it_from_H₂,_for_each_H,_with_electrons_at_the_conduction_edge_eV": {"from charge 0 to +1": {"r²SCAN": -0.2, "HSE06": 0.08, "DD-PBE0": 0.54, "HISS": 0.37, "HSE06, relaxed": 0.11}, "from charge +2 to +1": {"r²SCAN": -1.42, "HSE06": -1.68, "DD-PBE0": -2.23, "HISS": -2.24, "HSE06, relaxed": -1.72}}, "notes": ["In DD-PBE0, the other charge is the stable one after that hop."], "note_on_the_runs": "A run of rough relaxations has up to four, with the time of all and the steps of the longest.", "run_times": ["rough r²SCAN relaxations of a search, in our DFT code, 64 runs (180 atoms): 87 to 3,591 s each on 4 vCPUs (AMD EPYC, AMD EPYC 9755, Intel Xeon).", "relaxations with a learned potential, and not DFT, 2 runs (180 atoms): 5 to 6 s each on one shared H100.", "r²SCAN relaxation and single point, in our DFT code, 5 runs (180 atoms): 254 to 778 s each on 8 vCPUs (AMD EPYC 9755, Intel Xeon).", "single points in HSE06, DD-PBE0, HISS, with the search for lower states, in our DFT code, 5 runs (180 atoms): 39 to 82 s each on one H100.", "HSE06 relaxation and single point, in our DFT code, 5 runs (180 atoms): 23 to 46 s each on one H100.", "r²SCAN force constants by finite differences, in our DFT code, 3 runs (180 atoms): 239 to 737 s each on 8 vCPUs (AMD EPYC, AMD EPYC 9755, Intel Xeon).", "the molecule O₂ in each method, in our DFT code (2 atoms): 52 s on one H200.", "the molecule H₂ in each method, in our DFT code (2 atoms): 52 s on one H200.", "single points in r²SCAN, HSE06, DD-PBE0, HISS, with the search for lower states, in our DFT code (180 atoms): 153 s on one H100.", "single points in HSE06, with the search for lower states, in our DFT code (180 atoms): 43 s on one H100."]}